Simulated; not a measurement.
{"formula": "Ca5Al5Sn", "space_group": "P-6m2", "property": "relaxed structure and formation energy", "method": {"name": "r²SCAN", "program": "dft", "known_error": "On alloys and other crystals with few anions or none in our tests, it missed measured formation enthalpies by 0.05 eV per atom and volumes by 1.5% on average. Its competing phases and elements may have used any of our builds. Put on one zero, their energies agreed within 0.13 meV per atom in nine of ten, but about one magnetic run in fifty ended in another state."}, "notes": ["A learned potential took the relaxation's first steps, and DFT finished it. No distortion of lower symmetry was looked for, except any that an order of spins or orbitals brings, so the crystal may be unstable against one.", "The values with spin–orbit coupling rest on a further run, with no atom moved. All the others leave it out.", "The hull is built from a list of measured and predicted phases of these elements, in the same method. Most of those were relaxed by a learned potential and then loosely by DFT, which in a few left the potential's cell as it was.", "The states at the Fermi level are averaged over about 0.1 eV.", "A label such as Ca1 counts that element's sites, in the structure's order.", "The formation energy is relative to fcc Ca, fcc Al and grey Sn.", "Our list of phases has no other structure of this formula, so none was compared.", "r²SCAN puts grey tin, the reference for Sn, about 0.1 eV per atom too far below white tin, the metal (against the real difference in Mehl et al., arXiv:2010.07168). So a metal's formation energy can be about 0.1 eV too high for each Sn atom, as our fit to measured intermetallics also finds, with a wide scatter. That changes its energy above the hull only where elemental Sn is a competing phase."], "values": {"formation_energy_eV_per_atom": -0.434, "energy_above_hull_meV_per_atom": 26, "cohesive_energy_eV_per_atom": 3.31, "band_gap_eV": 0.0, "states_at_fermi_level_per_eV_per_atom": 0.37, "unenhanced_sommerfeld_coefficient_mJ_per_K2_per_mol_of_atoms": 0.88, "density_g_per_cm3": 2.71, "volume_Å3_per_atom": 25.26, "magnetic_order": "none", "formation_energy_with_spin_orbit_eV_per_atom": -0.434, "band_gap_with_spin_orbit_eV": 0.0, "states_at_fermi_level_with_spin_orbit_per_eV_per_atom": 0.37, "dimensions_of_bonding": 3, "is_polar": false, "nearest_neighbours_Å": {"Al–Al": 2.68, "Ca–Al": 3.07, "Ca–Sn": 3.21}, "neighbours": {"Ca1": "2 Al at 3.07 Å, 3 Sn at 3.21 Å and 6 Ca at 3.77 Å", "Ca2": "9 Al (3 at 3.23 and 6 at 3.31 Å), 1 Sn at 3.39 Å and 4 Ca (3 at 3.51 and 1 at 3.59 Å)", "Ca3": "6 Al (3 at 3.39 and 3 at 3.57 Å), 7 Ca (3 at 3.51, 3 at 3.77 and 1 at 3.95 Å) and 3 Sn at 3.77 Å", "Al1": "3 Al at 2.68 Å and 7 Ca (1 at 3.07, 3 at 3.23 and 3 at 3.39 Å)", "Al2": "6 Al (2 at 2.68, 2 at 2.71 and 2 at 2.85 Å) and 6 Ca (4 at 3.31 and 2 at 3.57 Å) [icosahedron]", "Sn": "11 Ca (3 at 3.21, 2 at 3.39 and 6 at 3.77 Å)"}, "lowest_mixture_of_other_formulas": [{"formula": "CaAl2", "space_group": "Fd-3m", "share_of_atoms": 0.455, "formation_energy_eV_per_atom": -0.363, "structure_is_from": "the Materials Project"}, {"formula": "Ca4Al5", "space_group": "P6_3/mmc", "share_of_atoms": 0.273, "formation_energy_eV_per_atom": -0.315, "structure_is_by_analogy": true}, {"formula": "Ca2Sn", "space_group": "Pnma", "share_of_atoms": 0.273, "formation_energy_eV_per_atom": -0.766, "structure_is_from": "the Materials Project"}], "energy_above_that_mixture_meV_per_atom": 26}, "structure": {"cell": {"a": 5.563, "c": 10.367}, "sites": [["Ca", "1a", 0, 0, 0], ["Ca", "2h", "1/3", "2/3", 0.3266], ["Ca", "2i", "2/3", "1/3", 0.1905], ["Al", "2g", 0, 0, 0.296], ["Al", "3k", 0.8292, 0.1708, 0.5], ["Sn", "1c", "1/3", "2/3", 0]], "relaxed_in": "r²SCAN", "before_relaxation": {"source": "a calculated one, made by putting other elements into a structure from the Materials Project or the Crystallography Open Database and relaxing it with the learned potential PET-OMat", "space_group": "P-6m2", "cell": {"a": 5.607, "c": 10.346}, "sites": [["Ca", "1a", 0, 0, 0], ["Ca", "2h", "1/3", "2/3", 0.3283], ["Ca", "2i", "2/3", "1/3", 0.1965], ["Al", "2g", 0, 0, 0.2962], ["Al", "3k", 0.8289, 0.1711, 0.5], ["Sn", "1c", "1/3", "2/3", 0]]}}, "notes_on_the_results": {"notes": ["The relaxed crystal is itself among the listed phases, one built by analogy with a form of Ba₅Al₅Sn.", "No moments survive from a start with parallel spins."]}, "run_times": {"relaxation_and_ground_state": ["The learned potential PET-MAD, first guess at the structure, which DFT may not use (11 atoms): 17 s on 4 vCPUs (AMD EPYC).", "r²SCAN single point, 4 runs (11 atoms): from 9 s (196 k-points, light settings) to 19 s (196 k-points, spin-polarised, light settings) on 4 vCPUs (AMD EPYC), summing to 60 s.", "r²SCAN relaxation, 2 runs (11 atoms, 4 steps): 11 s (196 k-points) and 12 s (405 k-points) on 16 vCPUs (AMD EPYC).", "r²SCAN single point with band energies (11 atoms, 196 k-points, bands at 90 k-points): 13 s on 16 vCPUs (AMD EPYC).", "r²SCAN single point with density of states (11 atoms, 81 k-points, 648-point k-mesh for the density of states): 23 s on 4 vCPUs (AMD EPYC).", "r²SCAN+SOC single point with density of states (11 atoms, 81 k-points, 648-point k-mesh for the density of states): 23 s on 16 vCPUs (AMD EPYC).", "Together these used 22 vCPU-minutes."]}}